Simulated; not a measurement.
{"formula": "MnNiAu", "space_group": "Imm2", "property": "plasma frequency and Fermi velocity", "method": {"name": "r²SCAN", "program": "The DFT code and BoltzTraP2 26.3.1", "known_error": "In our tests on 28 metals, its plasma frequencies missed the measured ones by 13% in the median and were mostly too high, most of all in the magnets Fe and FeSn, at 1.7 and 2.6 times the measured."}, "notes": ["BoltzTraP2 interpolated the bands from 1008 irreducible k-points. The sums over the Fermi surface are at 300 K, without spin–orbit coupling. The plasma frequency is Drude's, unscreened. All electrons are taken to have one mean free path λ, which isn't calculated. Correlations that make electrons heavier are left out.", "These are the figures of the magnetic order that is given, and can change much with that order.", "The remaining notes are on the crystal's structure and ground state.", "r²SCAN can give a metal moments that are too large, or that the real one lacks, and can choose the wrong order.", "r²SCAN's large moments on Mn made several metals' volumes over 5% too large in our tests."], "structure": {"cell": {"a": 2.944, "b": 3.4, "c": 8.469}, "sites": [["Mn", "2a", 0, 0, 0], ["Ni", "2a", 0, 0, 0.357], ["Au", "2a", 0, 0, 0.6807]], "relaxed_in": "r²SCAN", "starting_structure": "a calculated one from the Alexandria database"}, "values": {"plasma_frequency_eV": 3.67, "rms_fermi_velocity_1e5_m_per_s": 4.76, "resistivity_times_mean_free_path_1e-16_ohm_m2": 18.7, "lowest_plasma_frequency_eV": 2.3, "highest_plasma_frequency_eV": 4.4, "resistivity_times_mean_free_path_along_best_axis_1e-16_ohm_m2": 14.2, "resistivity_times_mean_free_path_along_worst_axis_1e-16_ohm_m2": 39.0}, "ground_state": {"method": "r²SCAN", "program": "dft", "energy_above_hull_meV_per_atom": 97, "magnetic_order": "antiferromagnetic"}, "notes_on_the_results": {"notes": ["The plasma frequency is 4.40 eV along b, 3.96 along a and 2.30 along c, with a root mean square of 3.67. On their own k-mesh, these sums have 0.32 states per eV and atom at the Fermi level.", "The resistivity times λ is 14.2 × 10⁻¹⁶ Ω m² along a, 15.5 along b and 39.0 along c, with a harmonic mean of 18.7."]}, "run_times": {"this_property": ["r²SCAN single point with band energies, 6 runs (6 atoms, 1,080 k-points, spin-polarised): from 19 s (bands at 165 k-points) to 59 s (bands at 320 k-points) on 16 vCPUs (Intel Xeon), summing to 3.7 min.", "BoltzTraP2, band interpolation and Boltzmann transport, 3 runs (6 atoms, 10 bands): from 11 s (414 irreducible k-points) to 19 s (1,008 irreducible k-points) on 4 vCPUs (AMD EPYC), summing to 43 s.", "Together these used 62 vCPU-minutes."]}}